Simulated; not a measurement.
{"formula": "SrLa2O4", "space_group": "Fd-3m", "property": "point defect", "of": {"defect": "Cl on O's site"}, "method": {"name": "HSE06 supercell at one k-point, with the atoms held where r²SCAN left them after a search in PBEsol, and corrected for its size", "program": "VASP 6.6.1, with our DFT code for the band gap and the permittivities, and pydefect 0.10.1 for the correction"}, "notes": ["Charges from +1 to −1 were calculated, in a supercell of 56 atoms whose images lie 10.3 Å apart. There, at one mean-value k-point, away from Γ, VASP relaxed eleven defect structures with PBEsol, and then, with r²SCAN, the best at each charge that the defect held. A relaxation stops, often at its first step in the second functional, once it is predicted to gain under 4 meV more in the first or 8 meV in the second, and that gain is counted. One that runs out of steps may have up to 50 meV left. The size correction (after Kumagai and Oba) uses a static permittivity of 16.8.", "Only the nearest neighbours are listed, so longer bonds may be left out.", "The remaining notes are on the crystal's structure and ground state.", "The gap in r²SCAN is typically 20 to 30% too narrow, by our tests."], "caution": "Some of these results are doubtful; see the notes after them.", "values": {"host_band_gap_eV": 5.14, "stable_charges": [1, 0], "further_charges_may_be_stable": true, "transition_levels": [{"charges": "+1/0", "above_valence_band_eV": null, "below_conduction_band_eV": null}]}, "structure": {"origin_choice": 2, "cell": {"a": 10.321}, "sites": [["Sr", "8a", 0.125, 0.125, 0.125], ["La", "16d", 0.5, 0.5, 0.5], ["O", "32e", 0.264, 0.264, 0.264]], "relaxed_in": "r²SCAN", "starting_structure": "a calculated one from the Materials Project"}, "ground_state": {"method": "r²SCAN", "program": "our DFT code", "energy_above_hull_meV_per_atom": 72, "magnetic_order": "none"}, "notes_on_the_results": {"notes": ["VASP then ran HSE06 on two of the defect's structures and on the perfect cell, with the atoms held. Those are the states that were stable in r²SCAN or might become so, and the hybrid hasn't tested any other charge. The valence-band top is the perfect cell's highest level, moved by r²SCAN's step from its k-point to the true top, and the gap of 5.1 eV is HSE06's by our DFT code.", "As the Fermi level rises through the gap, the defect's charge goes from +1 to 0. (+1/0) isn't settled: at a charge of 0, the search for a trapped electron found only one that has at most a quarter of its orbital on any one atom, and whose depth this method can't give. Such a carrier can still be a small polaron that one atom shares with its neighbours. By r²SCAN or r²SCAN+rVV10, with the self-interaction taken out, most that we examined had over two thirds of their orbital on seven atoms. It isn't known whether the defect can turn negative.", "Counting from the valence-band top, the study from r²SCAN's energies, in the same gap, has (+1/−1) unsettled at 5.09 eV.", "At a charge of +1, it has 1 Sr at 2.79 Å and 3 La at 2.99 Å, where O had 3 La at 2.44 Å and 1 Sr at 2.48 Å, and lies 0.6 Å off the site, and one Sr atom has moved 0.9 Å away from the defect's site.", "Much of the conduction-band bottom lies on La, whose 4f levels r²SCAN misplaces, so the defect's levels are less sure than usual. At a charge of −1 the extra electrons spread widely from each of the search's usual starting structures that settled in PBEsol, whose conduction band lies too low. So four distorted starting structures were relaxed again at a k-point where that band lies 0.56 eV higher. The lowest structure that kept those electrons localised was relaxed in r²SCAN at the usual k-point, and kept them there too.", "HSE06 often makes so wide a gap too narrow, by a few tenths of an eV or, in the widest, by over 2 eV, so levels may lie further from one edge or both than is given, and one just inside the true gap may be missed.", "The remaining notes are on the crystal's structure and ground state.", "Another structure of this formula, one from the Materials Project in space group Pnma, lies 30 meV per atom below the crystal."], "on_the_method": {"known_error": "Twenty donors' levels were 0.13 eV from measured ones on average, but the eight deeper than 0.1 eV were 0.3 off and the worst 1.2."}}, "run_times": {"this_property": ["Our DFT code, r²SCAN single point (14 atoms, 4×4×4 k-mesh): 8 s on 4 vCPUs (AMD EPYC).", "Our DFT code, HSE06 single point with band energies (14 atoms, 3×3×3 k-mesh, bands at 2 k-points): 36 s on 16 vCPUs (AMD EPYC).", "Our DFT code, r²SCAN single point with band energies (14 atoms, 4×4×4 k-mesh, bands at 4 k-points): 10 s on 4 vCPUs (AMD EPYC).", "Our DFT code, r²SCAN DFPT Γ-point phonons, permittivity and Born charges with their ground state (14 atoms, 4×4×4 k-mesh, further k-points of its own for the field's response): 31 s on 16 vCPUs (AMD EPYC).", "pydefect, finite-size charge corrections, 16 runs: 2 to 3 s each on 4 vCPUs (AMD EPYC), summing to 44 s.", "Its runs, timed or not, include those on the perfect crystal, and the semilocal search for the defect's structures."]}}